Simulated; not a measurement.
{"formula": "Nb3ReSe8", "space_group": "Cm", "property": "one free layer's structure and bands, and the energy to peel it off the crystal", "method": {"name": "r²SCAN+rVV10, with HSE06 for the gap that is marked so", "program": "dft", "known_error": "Layers with moments or a Hubbard U are all but untested against measurement, and in our tests of r²SCAN+rVV10 on others its exfoliation energies lay within the wide scatter of measurements for three crystals and 35% under the one measurement for a fourth, the gaps of 11 monolayers were on average a fifth narrower than tunnelling spectra give on a substrate (which itself narrows them), and the ionisation energies of three dichalcogenides were within 0.15 eV of the usual values on a substrate, so that with the narrow gaps their affinities came out 0.4 to 0.6 eV too large, while wide-gap BN's ionisation energy was 1.5 eV too small. Those tests were all without HSE06."}, "notes": ["X lies along the layer's a, and Y along its b.", "The layer's other figures leave out spin–orbit coupling.", "The free layer keeps the order of spins that it has within the crystal, though the crystal as a whole is antiferromagnetic, and no other was tried.", "The shortest contact between the crystal's layers is Se–Se.", "The layer was relaxed with about 14 Å of vacuum between its images, keeping its symmetry, and wasn't tested for distortions or unstable vibrations. Its cell is converged to about 0.3% by its stress, with any steps made between relaxations in fixed cells.", "The space group and the ground state are the bulk crystal's, as are the sizes of the errors in the later notes, though their warnings about the method hold for the layer too.", "The remaining notes are on the crystal's structure and ground state.", "r²SCAN+rVV10 can choose the wrong magnetic order, or give one to a crystal that really has none."], "caution": "Some of these results are doubtful; see the notes after them.", "structure": {"free_layer": {"layer_group_in_its_standard_setting": "pm2m", "cell": {"a": 3.397, "b": 11.792, "gamma": 90.0}, "columns": ["element", "x", "y", "height_Å", "moment_within_its_sphere_μB"], "atoms": [["Nb", 0.0, 0.0822, 0.0, 0.18], ["Nb", 0.0, 0.5976, 0.0, -0.37], ["Nb", 0.5, 0.3383, 0.0, 0.2], ["Re", 0.5, 0.8376, 0.0, -0.02], ["Se", 0.5, 0.6796, -1.685, 0.01], ["Se", 0.5, 0.1696, -1.682, 0.0], ["Se", 0.0, 0.4263, -1.665, -0.01], ["Se", 0.0, 0.9164, -1.637, 0.0], ["Se", 0.0, 0.9164, 1.637, 0.0], ["Se", 0.0, 0.4263, 1.665, -0.01], ["Se", 0.5, 0.1696, 1.682, 0.0], ["Se", 0.5, 0.6796, 1.685, 0.01]], "relaxed_in": "r²SCAN+rVV10"}, "bulk_crystal": {"cell": {"a": 13.125, "b": 3.397, "c": 11.792, "beta": 98.8}, "sites": [["Nb", "2a", 0, 0, 0], ["Nb", "2a", 0.0028, 0, 0.4861], ["Nb", "2a", 0.5018, 0, 0.7445], ["Re", "2a", 0.5012, 0, 0.2453], ["Se", "2a", 0.1265, 0, 0.1869], ["Se", "2a", 0.1304, 0, 0.679], ["Se", "2a", 0.3709, 0, 0.89], ["Se", "2a", 0.3728, 0, 0.3828], ["Se", "2a", 0.63, 0, 0.9355], ["Se", "2a", 0.6321, 0, 0.4252], ["Se", "2a", 0.8734, 0, 0.6344], ["Se", "2a", 0.8744, 0, 0.1454]], "relaxed_in": "r²SCAN+rVV10", "starting_structure": "a guess, made by putting other elements into another crystal's structure, and relaxing or resizing it with learned potentials"}}, "values": {"exfoliation_energy_meV_per_Å2": 23.1, "exfoliation_energy_meV_per_atom": 77, "layer_band_gap_eV": 0.27, "layer_gap_is_direct": false, "layer_least_direct_gap_within_one_spin_eV": 0.47, "layer_valence_top_at": "a point 0.3 of the way from Γ to X", "layer_conduction_bottom_at": "X", "layer_band_gap_hse06_eV": 0.66, "layer_band_gap_with_spin_orbit_eV": 0.22, "layer_ionisation_energy_eV": 5.65, "layer_electron_affinity_eV": 5.39, "layer_magnetic_order": "ferrimagnetic", "layer_net_moment_μB_per_formula_unit": 0.0, "layer_thickness_between_outermost_nuclei_Å": 3.37, "layer_strain_when_freed_percent": 0.0, "layer_spacing_in_the_crystal_Å": 6.49, "shortest_contact_between_layers_Å": 3.67}, "ground_state": {"method": "r²SCAN+rVV10", "program": "dft", "energy_above_hull_meV_per_atom": 4, "magnetic_order": "antiferromagnetic", "kind_of_order_is_decided_in_this_method": false}, "notes_on_the_results": {"notes": ["The edges of the layer's gap belong to opposite spins.", "Where the edges lie is less sure than the gap, since other valleys may come close.", "In HSE06, by the DFT code, at the same positions and without spin–orbit coupling, the layer's gap is 0.66 eV. The crystal's gap in HSE06 is 0.44 eV.", "In the DFT code's r²SCAN+rVV10, the layer's gap is 0.22 eV with spin–orbit coupling and 0.27 eV without. The run with the coupling was started with the spins along the layer's normal.", "The remaining notes are on the crystal's structure and ground state.", "The magnetic order is undecided, since the lowest states are too close to rank with confidence.", "Calculated moments can open a gap as narrow as this crystal's in one that is really a metal, as r²SCAN's do in TaSe₂, though a real gap may also be wider."]}, "run_times": {"this_property": ["r²SCAN+rVV10 single point, 8 runs (spin-polarised): from 26 s (12 atoms, 80 k-points, cell with vacuum) to 9.7 min (24 atoms, 400 k-points) on 16 vCPUs (Intel Xeon), summing to 38 min.", "r²SCAN+rVV10 single point (12 atoms, 27 k-points, spin-polarised, cell with vacuum): 43 s on 4 vCPUs (Intel Xeon).", "r²SCAN+rVV10 relaxation in a fixed cell, 3 runs (12 atoms, 80 k-points, spin-polarised, cell with vacuum): from 46 s (4 steps) to 83 s (5 steps) on 16 vCPUs (Intel Xeon), summing to 3.4 min.", "r²SCAN+rVV10 single point with band energies, 5 runs (12 atoms, spin-polarised, cell with vacuum): from 36 s (20 k-points, bands at 20 k-points) to 80 s (27 k-points, bands at 66 k-points) on 16 vCPUs (Intel Xeon), summing to 4.5 min.", "HSE06 single point with band energies, 7 runs (spin-polarised): from 58 s (12 atoms, 10 k-points, bands at 7 k-points, cell with vacuum) to 2.8 min (24 atoms, 18 k-points, bands at 11 k-points) on 32 vCPUs (Intel Xeon), summing to 15 min.", "PBEsol+U single point, 2 runs (6 k-points, spin-polarised): 17 s (24 atoms) and 18 s (12 atoms, cell with vacuum) on 4 vCPUs (Intel Xeon).", "HSE06 single point (12 atoms, 10 k-points, spin-polarised, cell with vacuum): 52 s on 32 vCPUs (Intel Xeon).", "HSE06 single point (24 atoms, 18 k-points, spin-polarised): 88 s on 16 vCPUs (Intel Xeon).", "r²SCAN+rVV10+SOC single point with band energies (12 atoms, 20 k-points, bands at 20 k-points, cell with vacuum): 96 s on 16 vCPUs (Intel Xeon).", "Together these used 22 vCPU-hours."]}}